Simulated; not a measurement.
{"formula": "Sr4MgRh", "space_group": "C2/c", "property": "electric field gradients and quadrupole couplings", "method": {"name": "r²SCAN", "program": "dft", "known_error": "In our tests on 74 crystals, 83 quadrupole couplings of various elements lay typically 10% from the measured ones, and within 25% four times in five, though small ones can be far off."}, "notes": ["The gradients are for atoms at rest. Vzz is the tensor's principal value of largest size. A coupling is the size of eQVzz/h, for the isotope's tabulated quadrupole moment Q (Stone, IAEA, INDC(NDS)-0833, 2021). A site's number counts its element's sites in the structure's order."], "caution": "Some of these results are doubtful; see the notes after them.", "structure": {"cell": {"a": 9.816, "b": 14.405, "c": 6.791, "beta": 108.63}, "sites": [["Sr", "8f", 0.1039, 0.1611, 0.0494], ["Sr", "8f", 0.2219, 0.4213, 0.3754], ["Mg", "4e", 0, 0.6273, 0.25], ["Rh", "4e", 0, 0.0008, 0.25]], "relaxed_in": "r²SCAN", "starting_structure": "a calculated one from the Alexandria database"}, "values": {"sites": {"Sr1": {"Vzz_1e21_V_per_m2": -3.97, "asymmetry": 0.42, "isotope": "87Sr", "quadrupole_coupling_size_MHz": 29.3, "highest_NQR_line_MHz": 4.81}, "Sr2": {"Vzz_1e21_V_per_m2": 2.55, "asymmetry": 0.88, "isotope": "87Sr", "quadrupole_coupling_size_MHz": 18.8, "highest_NQR_line_MHz": 2.93}, "Mg": {"Vzz_1e21_V_per_m2": -0.5, "asymmetry": 0.26, "Vzz_axis": "at 59° to its shortest bond (to Sr)", "isotope": "25Mg", "quadrupole_coupling_size_MHz": 2.43, "highest_NQR_line_MHz": 0.719}, "Rh": {"Vzz_1e21_V_per_m2": -7.99, "asymmetry": 0.56}}}, "ground_state": {"method": "r²SCAN", "program": "dft", "energy_above_hull_meV_per_atom": 82, "magnetic_order": "none"}, "notes_on_the_results": {"notes": ["At Sr1, Sr2 and Rh, a coarser mesh of k-points may change the gradient by up to a quarter, or by 0.04 × 10²¹ V/m² where it is small.", "Where the asymmetry is near 1, Vzz's sign and axis say little."]}, "run_times": {"this_property": ["r²SCAN single point with electric field gradients, 2 runs (12 atoms): 19 s (200 k-points) and 25 s (480 k-points) on 16 vCPUs (AMD EPYC)."]}}